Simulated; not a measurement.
{"fragment": "SiBrCl2", "formula": "SiBrCl2", "face": "C54-TiSi₂(111)", "about": "Part of a network of reactions for the thermal atomic layer deposition of TiSi2 on itself. The slab was cut from the crystal at rev-vdW-DF2's lattice (a = 4.805, b = 8.267, c = 8.541 Å), and is 6.9 Å thick, with its lowest 42% of atoms held and Si outermost. In rev-vdW-DF2 it had the lowest surface energy of 26 endings of 9 low-index faces that aren't polar, each in its smallest cell, at chemical potentials midway between those of the film's equilibria with its two neighbouring solids. In rev-vdW-DF2's tests of this slab with Cl, CO and an adatom, a finer k-mesh than the energies' moved an energy of adsorption by up to 0.01 eV (1.1%), a wider cell (where the site was the same) by 0.006 eV (0.5%), and more held layers by 0.04 eV (3.5%), where the percentages are of those energies' mean size. The film is taken to be this form of the crystal, though it may grow in another, or be amorphous.", "method": "Plane-wave PAW DFT. rev-vdW-DF2 made the structures and vibrations, from starts that learned potentials proposed, and r²SCAN+rVV10, optB88-vdW and RPBE are single points on those structures. optB88-vdW is close kin to rev-vdW-DF2, so their agreement shows little, and RPBE has no dispersion, so it binds large fragments too weakly. A star marks what is adsorbed. Each fragment is alone in its cell on a clean face, where a film that grows is crowded and rough. Energies are electronic, with no zero-point energy unless they say so. The slab is Ti24Si48, with its lowest 30 atoms held, in a cell of 1.36 nm² by 22.5 Å, with a dipole correction. Its k-mesh is 2×2 shifted for structures and 3×3 for energies, which are extrapolated from a Gaussian smearing of 0.2 eV. Each energy had a search for lower electronic states. rev-vdW-DF2's also tested for a magnet, and the other methods have spin only where it found one. Free molecules and solids were relaxed in rev-vdW-DF2 too, in cells and meshes of their own, and each method has one cutoff for them and the slab. Atoms count as bonded within 1.22 times the sum of their covalent radii plus 0.1 Å, and hollows of different stacking aren't told apart. Wavenumbers are with the slab held still, so by the reduced mass the stretch of a bond to one of its atoms is too low, by up to about half where that atom is much the lighter.", "search": "The learned potential PET-MAD relaxed 112 starts, which were made by docking it at random sites. It then tried 64 changes to the lowest. Another learned potential relaxed 144 more starts. DFT relaxed 5 of the proposed structures.", "known_errors": ["Against 9 binding energies of H, O and small molecules on Ru, Rh and Ir, derived from measurements, the mean absolute error was 0.33 eV (29% of the mean size) in rev-vdW-DF2, 0.49 (43%) in r²SCAN+rVV10, 0.33 (29%) in optB88-vdW and 0.29 (25%) in RPBE. In rev-vdW-DF2, all of them were too strong. RPBE's error is mostly that of NH₃ and two alkanes, which it binds too weakly or not at all. In rev-vdW-DF2, 7 differences between them of over 0.2 eV (0.61 on average) were 25% off, and 100% had the right sign. So rev-vdW-DF2 missed our pass mark (0.2 eV and 25%, with differences under 50% off and 85% right in sign). Trends between faces are barely tested. No measured case had a halogen, a precursor or a large ligand, or was on Mo or a compound.", "A random 75 early fragments were searched again, about three times as hard and from another seed. In rev-vdW-DF2 that found a state over 0.1 eV lower (3% of a mean formation energy) in 6 of them, by at most 0.8 eV. The larger ones among them had had about 50 to 65 starts on PET-MAD, where later ones have 112."], "first_starts_that_became_something_else_on_PET-MAD": {"SiCl2* + Br*": 9, "SiBrCl* + Cl*": 3}, "formation_energy_eV": {"reaction": "2 HCl(g) + SiH4(g) + HBr(g) → SiBrCl2* + 3.5 H2(g)", "rev-vdW-DF2": -3.3, "r²SCAN+rVV10": -3.3, "optB88-vdW": -3.38, "RPBE": -2.13, "range": "1.25 eV, 41% of their mean size (0.08 eV without RPBE)", "signs": "agree"}, "in_rev-vdW-DF2": {"bonded": "Si to 1 Si and 1 Ti", "bonds_to_the_slab_Å": {"Si2–Ti(s)": [2.58], "Si2–Si(s)": [2.87]}, "own_bonds_Å": {"Cl1–Si2": 2.11, "Si2–Cl3": 2.11, "Si2–Br4": 2.36}, "bader_charge_e": -0.53, "bader_charges_e": {"Cl1": -0.74, "Si2": 1.53, "Cl3": -0.74, "Br4": -0.59}, "work_function_eV": {"clean": 4.68, "with_it": 5.27}, "d_band_centre_of_the_bonded_atoms_when_clean_eV": 1.13, "largest_move_of_a_slab_atom_Å": 0.1, "wavenumbers_cm-1": "19 33 38 79 101 111 140 147 216 322 445 465", "poses_and_their_eV_above_it_on_the_structures_mesh": [["Si to 1 Si and 1 Ti", 0.0], ["Si to 1 Si and 1 Ti", 0.02]], "structure_Å": "Cl1 0.00 0.00 2.72; Si2 1.56 -0.88 1.60; Cl3 1.78 -2.77 2.51; Br4 3.39 0.26 2.57; Ti(s) 1.28 -0.55 -0.95; Si(s) -0.38 -2.23 -0.03"}, "run_times": ["a search for a fragment's poses with the learned potential PET-MAD (76 atoms): 382 s on 16 vCPUs (AMD EPYC).", "relaxations with a learned potential, and not DFT (76 atoms): 6 s on one shared H100.", "rev-vdW-DF2 relaxation of a slab, 6 runs (72 to 76 atoms): 25 to 105 s each on 16 vCPUs (AMD EPYC, Intel Xeon).", "rev-vdW-DF2 single point on a slab, with a search for lower electronic states, 3 runs (72 to 76 atoms): 15 to 237 s each on 16 vCPUs (AMD EPYC).", "r²SCAN+rVV10 single point on a slab, with a search for lower electronic states, 2 runs (72 to 76 atoms): 68 to 129 s each on 16 vCPUs (AMD EPYC).", "optB88-vdW single point on a slab, with a search for lower electronic states, 2 runs (72 to 76 atoms): 23 to 45 s each on 16 vCPUs (AMD EPYC).", "RPBE single point on a slab, with a search for lower electronic states, 2 runs (72 to 76 atoms): 28 to 31 s each on 16 vCPUs (AMD EPYC).", "rev-vdW-DF2 force constants of an adsorbate by finite differences in the DFT code (76 atoms): 353 s on 16 vCPUs (AMD EPYC)."]}